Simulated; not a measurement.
{"formula": "HgWO4", "space_group": "C2/c", "property": "spin–orbit splittings at the band edges", "method": {"name": "r²SCAN with spin–orbit coupling", "program": "dft", "known_error": "In our tests on 11 semiconductors with no atom heavier than tellurium, r²SCAN's split-off energies were typically 5% under the measured ones (in Carrier and Wei, arXiv:cond-mat/0403409), while its gaps are usually too narrow, and its spin splittings have had only one test against measurement (Sakano et al., arXiv:1205.3005)."}, "notes": ["The bands, and so the gap, were made self-consistent with spin–orbit coupling, with no atom moved.", "The crystal has an inversion, which with time reversal keeps every level twofold, so no band's spins are split.", "Coordinates of k are in the reciprocal axes of the conventional cell.", "The remaining notes are on the crystal's structure and ground state.", "The gap in r²SCAN is typically 20 to 30% too narrow, by our tests."], "structure": {"cell": {"a": 11.376, "b": 6.074, "c": 5.146, "beta": 112.59}, "sites": [["Hg", "4c", 0.25, 0.25, 0], ["W", "4e", 0, 0.1879, 0.25], ["O", "8f", 0.0962, 0.0918, 0.0301], ["O", "8f", 0.1152, 0.3649, 0.4734]], "relaxed_in": "r²SCAN", "starting_structure": "a measured one from the Crystallography Open Database"}, "values": {"r²SCAN_gap_without_the_coupling_eV": 2.72, "r²SCAN_gap_with_the_coupling_eV": 2.67, "valence_top_at": "near k = (1, 0, −0.42)", "conduction_bottom_at": "near k = (0.21, 0, −0.4)", "valence_spin_splitting_meV": 0, "valence_spin_splitting_coefficient_α_eV_Å": 0, "conduction_spin_splitting_meV": 0, "conduction_spin_splitting_coefficient_α_eV_Å": 0}, "ground_state": {"method": "r²SCAN", "program": "dft", "energy_above_hull_meV_per_atom": 0, "magnetic_order": "none"}, "notes_on_the_results": {"notes": ["Without the coupling, neither edge is a threefold level that lies clear of the other bands, so no split-off energy is given."]}, "run_times": {"this_property": ["r²SCAN+SOC single point with band energies (12 atoms, 60 k-points, with a search for the band edges over many further k-points): 9 s on 16 vCPUs (AMD EPYC)."]}}